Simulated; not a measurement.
{"formula": "ScRh6Sn4", "space_group": "P-6m2", "property": "electric field gradients and quadrupole couplings", "method": {"name": "r²SCAN", "program": "dft", "known_error": "In our tests on 74 crystals, 83 quadrupole couplings of various elements lay typically 10% from the measured ones, and within 25% four times in five, though small ones can be far off."}, "notes": ["The gradients are for atoms at rest. Vzz is the tensor's principal value of largest size. A coupling is the size of eQVzz/h, for the isotope's tabulated quadrupole moment Q (Stone, IAEA, INDC(NDS)-0833, 2021). A site's number counts its element's sites in the structure's order.", "Spin–orbit coupling is left out, which can move the gradients at and beside Sn. In our tests it moved some heavy elements' by next to nothing, and Bi's in Bi₂Se₃ by over half."], "caution": "Some of these results are doubtful; see the notes after them.", "values": {"sites": {"Sc": {"Vzz_1e21_V_per_m2": -1.71, "asymmetry": 0.0, "Vzz_axis": "along c", "isotope": "45Sc", "quadrupole_coupling_size_MHz": 9.12, "highest_NQR_line_MHz": 1.95}, "Rh1": {"Vzz_1e21_V_per_m2": 4.57, "asymmetry": 0.73}, "Rh2": {"Vzz_1e21_V_per_m2": -5.24, "asymmetry": 0.88}, "Sn1": {"Vzz_1e21_V_per_m2": 1.92, "asymmetry": 0.0}, "Sn2": {"Vzz_1e21_V_per_m2": 12.6, "asymmetry": 0.83}}}, "structure": {"cell": {"a": 7.606, "c": 3.902}, "sites": [["Sc", "1a", 0, 0, 0], ["Rh", "3j", 0.5331, 0.4669, 0], ["Rh", "3k", 0.1971, 0.8029, 0.5], ["Sn", "1c", "1/3", "2/3", 0], ["Sn", "3k", 0.807, 0.193, 0.5]], "relaxed_in": "r²SCAN", "starting_structure": "a guess, made by putting other elements into a known structure and scaling its cell"}, "ground_state": {"method": "r²SCAN", "program": "dft", "energy_above_hull_meV_per_atom": 151, "magnetic_order": "none"}, "notes_on_the_results": {"notes": ["At Rh1, Rh2, Sn1 and Sn2, a coarser mesh of k-points may change the gradient by up to a quarter, or by 0.04 × 10²¹ V/m² where it is small.", "Where the asymmetry is near 1, Vzz's sign and axis say little."]}, "run_times": {"this_property": ["r²SCAN single point with electric field gradients (11 atoms, 1,296 k-points): 17 s on 16 vCPUs (AMD EPYC).", "r²SCAN single point with electric field gradients (11 atoms, 637 k-points): 50 s on 4 vCPUs (Intel Xeon).", "Together these used 7.9 vCPU-minutes."]}}